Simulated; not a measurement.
{"formula": "Li5La5Si4N12", "space_group": "P-4b2", "property": "surface energy and band edges", "of": {"face": "(1 0 1)", "terminations": ["N (out of La2SiN5), with Si at 0.53 Å, La (out of LiLaSi) at 0.69 Å, Li at 1.00 Å, La at 1.23 Å, N at 1.32 Å, LiLaSiN2 at 1.46 Å, N at 1.75 Å, LiN2 at 2.05 Å, La2SiN5 at 2.46 Å and Si at 3.03 Å beneath it as cut", "LiN, with LiSi (out of LiLaSi) at 0.13 Å, La2SiN4 (out of La2SiN5) at 0.86 Å and LiN2 at 1.27 Å beneath it as cut"]}, "method": {"name": "r²SCAN on a slab", "program": "dft"}, "notes": ["The cut isn't flat, but goes round some atoms.", "The cut breaks 11.0 La–N (2.54 to 2.98 Å), 5.9 Li–N (2.06 to 2.17 Å) and 2.9 Si–N (1.75 Å) bonds per nm², for the two new faces together.", "The slab's two sides differ, so its energy and stress are their means, and any pair of numbers is in the order of the terminations.", "The slab is bare and stoichiometric. A learned potential (PET-OMat) chose its cut.", "The remaining notes are on the crystal's structure and ground state.", "The gap in r²SCAN is typically 20 to 30% too narrow, by our tests."], "caution": "Some of these results are doubtful; see the notes after them.", "structure": {"cell": {"a": 11.043, "c": 5.586}, "sites": [["Li", "2c", 0, 0.5, 0], ["Li", "8i", 0.1153, 0.293, 0.1443], ["La", "2d", 0, 0.5, 0.5], ["La", "8i", 0.1178, 0.8773, 0.2672], ["Si", "8i", 0.1105, 0.7323, 0.7628], ["N", "4g", 0.2128, 0.7128, 0], ["N", "4h", 0.1722, 0.6722, 0.5], ["N", "8i", 0.0301, 0.3325, 0.8051], ["N", "8i", 0.1062, 0.8909, 0.734]], "relaxed_in": "r²SCAN", "starting_structure": "a calculated one from the Materials Project", "slab": {"atoms": 260, "thickness_A": 24.9, "surface_cell": {"a": 11.04, "b": 12.38, "gamma": 90.0}}}, "values": {"mean_surface_energy_J_per_m2": null, "ionisation_energy_eV": null, "electron_affinity_eV": null}, "ground_state": {"method": "r²SCAN", "program": "dft", "energy_above_hull_meV_per_atom": 0, "magnetic_order": "none"}, "notes_on_the_results": {"notes": ["As cut, the slab has an electric field inside, from a polar cut or from charge that passes between its sides, and it wasn't relaxed. Another termination of this face needn't have one. Such a field tilts a slab's levels, and makes its energy depend on its thickness. So its figures are unreliable, and none is given as a value."], "on_the_method": {"known_error": "None applies, since it gives no value."}}, "run_times": {"this_property": ["The learned potential PET-OMat, first guess at the structure, which DFT may not use (52 atoms): 10 s on 4 vCPUs (AMD EPYC).", "The learned potential PET-OMat, screening and relaxations of candidate slabs, 4 runs: from 2.5 min (at most 128 atoms, 1 face) to 9.6 min (at most 200 atoms, 6 faces) on 16 vCPUs (Intel Xeon), summing to 18 min.", "r²SCAN relaxation in a fixed cell, 6 runs (cell with vacuum): from 36 s (52 atoms, 6 k-points, 10 steps) to 12 min (260 atoms, 4 k-points, 9 steps) on 16 vCPUs (Intel Xeon), summing to 24 min.", "r²SCAN single point, 13 runs: from 15 s (52 atoms, 32 k-points) to 6.5 min (260 atoms, 4 k-points, cell with vacuum) on 16 vCPUs, summing to 24 min.", "r²SCAN single point, 2 runs (52 atoms): 69 s (24 k-points) and 84 s (20 k-points) on 4 vCPUs (Intel Xeon).", "r²SCAN single point, 2 runs (260 atoms, 25 k-points, cell with vacuum): 14 to 16 min each on 32 vCPUs (Intel Xeon).", "r²SCAN single point with band energies, 3 runs (cell with vacuum): from 67 s (104 atoms, 8 k-points, bands at 22 k-points) to 5.0 min (260 atoms, 4 k-points, bands at 14 k-points) on 16 vCPUs, summing to 11 min.", "r²SCAN single point with band energies (52 atoms, 12 k-points, bands at 1 k-point): 45 s on 4 vCPUs (Intel Xeon).", "HSE06 single point with band energies (52 atoms, 12 k-points, bands at 2 k-points): 72 s on 32 vCPUs (Intel Xeon).", "HSE06 single point, 3 runs (cell with vacuum): from 2.0 min (156 atoms, 2 k-points) to 5.1 min (104 atoms, 3 k-points) on 16 vCPUs, summing to 9.4 min.", "Together these used 40 vCPU-hours.", "These runs were for 4 cuts of its faces together."]}}